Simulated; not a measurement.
{"formula": "Li2Sr2ZrS5", "space_group": "C2/m", "property": "band gap", "method": {"name": "HSE06, without phonons or spin–orbit coupling, but for the values that name the coupling", "program": "dft", "known_error": "In our tests on 150 semiconductors to which it gave 1 to 4 eV, HSE06 missed the measured gap by 0.3 eV on average, and was up to about 1 eV too narrow in ionic ones."}, "notes": ["Coordinates of k are in the reciprocal axes of the conventional cell."], "structure": {"cell": {"a": 13.219, "b": 3.91, "c": 9.733, "beta": 120.7}, "sites": [["Li", "4i", 0.409, 0, 0.6553], ["Sr", "4i", 0.1678, 0, 0.7313], ["Zr", "2a", 0, 0, 0], ["S", "2d", 0, 0.5, 0.5], ["S", "4i", 0.1678, 0, 0.2872], ["S", "4i", 0.3976, 0, 0.066]], "relaxed_in": "r²SCAN", "starting_structure": "a calculated one, made by putting other elements into a structure from the Materials Project or the Crystallography Open Database and relaxing it with the learned potential PET-OMat"}, "values": {"band_gap_eV": 1.72, "gap_type": "indirect", "valence_top_at": "Γ", "conduction_bottom_at": "zone-boundary point k = (1, 0, 0)", "least_direct_gap_eV": 2.1, "least_direct_gap_at": "Γ", "band_gap_with_spin_orbit_eV": 1.71}, "ground_state": {"method": "r²SCAN", "program": "dft", "energy_above_hull_meV_per_atom": 25, "band_gap_eV": 1.18, "magnetic_order": "none"}, "notes_on_the_results": {"notes": ["The gap with spin–orbit coupling is HSE06's, less the 0.01 eV that the coupling takes from the gap in r²SCAN on this structure."]}, "run_times": {"this_property": ["HSE06 single point with band energies (10 atoms, 81 k-points, bands at 4 k-points): 25 s on 16 vCPUs (Intel Xeon).", "r²SCAN+SOC single point with band energies (10 atoms, 48 k-points, with a search for the band edges over many further k-points): 12 s on 16 vCPUs (AMD EPYC).", "Together these used 9.9 vCPU-minutes.", "Of these, the runs added for a study of the band edges with spin–orbit coupling (methods run: r²SCAN+SOC) used 3.2 vCPU-minutes.", "A calculation may also rest on runs that weren't added for it."]}}